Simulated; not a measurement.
{"formula": "CaV4O6", "space_group": "Cmcm", "property": "magnetic ground state among collinear orders", "method": {"name": "r²SCAN", "program": "dft", "known_error": "On insulators without a U in our tests, it told rightly whether a magnet has a net moment or is an antiferromagnet in 124 of 135, missed measured ordered moments by 0.4 μB on average, and gave an order to 9 of 22 that really have none. Its competing phases and elements may have used any of our builds. Put on one zero, their energies agreed within 0.13 meV per atom in nine of ten, but about one magnetic run in fifty ended in another state."}, "notes": ["The moments are spins alone, and a site's is that within a sphere whose radius is about 0.4 of its atom's shortest bond.", "A label such as V1 counts that element's sites, in the structure's order."], "caution": "Some of these results are doubtful; see the notes after them.", "values": {"magnetic_order": "antiferromagnetic", "kind_of_order_is_decided_in_this_method": true, "net_moment_μB_per_formula_unit": 0.0, "site_moments_μB": {"V1": [1.69, -1.69], "V2": [1.71, -1.71], "O2": [0.05, -0.05]}, "list_of_orders": [{"order": "the ground state's order (spins opposed in half of the V2–V2 pairs at 2.91 Å, all of the V1–V2 pairs at 2.96 Å, all of the V2–V2 pairs at 3.07 Å, none of the V1–V1 pairs at 3.55 Å, none of the V1–V2 pairs at 4.23 Å and none of the V2–V2 pairs at 4.31 Å)", "energy_meV_per_magnetic_atom": -214}, {"order": "spins opposed in half of the V2–V2 pairs at 2.91 Å, none of the V1–V2 pairs at 2.96 Å, all of the V2–V2 pairs at 3.07 Å, none of the V1–V1 pairs at 3.55 Å, all of the V1–V2 pairs at 4.23 Å and none of the V2–V2 pairs at 4.31 Å", "energy_meV_per_magnetic_atom": -178}, {"order": "spins opposed in all of the V2–V2 pairs at 2.91 Å, all of the V1–V2 pairs at 2.96 Å, all of the V2–V2 pairs at 3.07 Å, none of the V1–V1 pairs at 3.55 Å, all of the V1–V2 pairs at 4.23 Å and all of the V2–V2 pairs at 4.31 Å", "energy_meV_per_magnetic_atom": -157}, {"order": "parallel spins", "energy_meV_per_magnetic_atom": 0}]}, "structure": {"cell": {"a": 3.03, "b": 9.818, "c": 15.266}, "sites": [["Ca", "4c", 0, 0.1572, 0.25], ["V", "8f", 0, 0.0929, 0.6338], ["V", "8f", 0, 0.358, 0.5422], ["O", "4a", 0, 0, 0], ["O", "4c", 0, 0.8333, 0.25], ["O", "8f", 0, 0.2733, 0.0834], ["O", "8f", 0, 0.4562, 0.6551]], "relaxed_in": "r²SCAN", "starting_structure": "a calculated one from the Materials Project"}, "ground_state": {"method": "r²SCAN", "program": "dft", "energy_above_hull_meV_per_atom": 4}, "notes_on_the_results": {"notes": ["By their coarse meshes of k-points, the list's energies can be several meV off.", "Spins are opposed in half of the V2–V2 pairs at 2.91 Å and in all of the V1–V2 pairs at 2.96 Å. The pairs that O bridges at over 140° are V–O–V at 4.23 to 4.48 Å (177 to 180°), all parallel.", "This is the lowest state found from 72 collinear starts. The list's distances and energies, per V, are from rougher runs with fewer k-points, on one structure close to the final one. With the two compared states relaxed and with the full k-points, this state lies 180 meV per V below parallel spins. The list leaves out further states, from −149 up.", "In its magnetic order, a distortion strains the crystal by up to 0.8% and shifts atoms by up to 0.05 Å, which is averaged out in the structure that is given. Before that averaging, V2 has 6 O at 1.97 to 2.17 Å; V1 has 6 O at 1.92 to 2.24 Å.", "Without a U, the gap in r²SCAN of a compound with moments on an open d shell can be several times too narrow."]}}